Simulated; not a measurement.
{"formula": "Cs2BeTe2", "space_group": "Ibam", "property": "phonon spectrum", "method": {"name": "harmonic phonons by finite displacements in r²SCAN+rVV10", "program": "The DFT code for the forces and phonopy 4.13 for the interpolation, with our own scripts for the force constants and sums", "known_error": "In our tests of r²SCAN on insulators without moments, the highest optical frequency at Γ, without any longitudinal shift, was typically 1.3% from the measured one (91 crystals) and the entropy at 298 K 1.2% (62), with nine in ten within about 6 and 4%, but one soft polar mode was 30% too low."}, "notes": ["The force constants are from frozen waves at 5 distinct wavevectors, on a superlattice that is at least 13 Å across.", "The LO–TO splitting is from Born charges and ε∞ found by perturbation theory with r²SCAN.", "The sums over the modes are given whether or not the crystal survives to each temperature, and leave out anharmonicity and thermal expansion.", "An instability between the calculated wavevectors could be missed, as could a weak one to a uniform strain.", "The Debye temperature is that of a Debye spectrum with the same mean frequency, and can lie far from the usual one, which rests on the sound waves.", "The dispersion's lines are in the reciprocal axes of the conventional cell, and run from Γ up to the wave that doubles the primitive cell. A point with * is interpolated, which is least sure for the lowest branches, and can make a real mode imaginary. At ζ = 0 the longitudinal modes have their shift for that direction.", "Wavevectors q are in the reciprocal axes of the conventional cell. After ≡ comes the shortest equivalent one.", "The values leave out spin–orbit coupling.", "The remaining notes are on the crystal's structure and ground state.", "The gap in r²SCAN+rVV10 is typically 20 to 30% too narrow, by our tests."], "caution": "Some of these results are doubtful; see the notes after them.", "structure": {"cell": {"a": 7.704, "b": 14.941, "c": 6.798}, "sites": [["Cs", "8j", 0.169, 0.3541, 0], ["Be", "4a", 0, 0, 0.25], ["Te", "8j", 0.1644, 0.0919, 0]], "relaxed_in": "r²SCAN+rVV10", "starting_structure": "a calculated one, made by putting other elements into a structure from the Materials Project or the Crystallography Open Database and relaxing it with the learned potential PET-OMat"}, "values": {"has_imaginary_modes": null, "highest_frequency_cm-1": 435, "optical_frequencies_at_gamma_cm-1": [40, 44, 46, 48, 50, 58, 58, 58, 63, 65, 75, 76, 78, 83, 85, 86, 100, 102, 117, 123, 133, 319, 324, 347, 381, 395, 430], "frequencies_at_zone_boundary_cm-1": {"q = (0, 0, 1) ≡ (0, 1, 0)": [1, 10, 17, 41, 41, 44, 52, 53, 54, 54, 62, 69, 74, 76, 77, 77, 78, 83, 90, 99, 101, 117, 123, 134, 319, 324, 348, 387, 406, 433], "q = (1/2, 1/2, 0)": [22, 30, 36, 44, 46, 46, 46, 49, 54, 56, 57, 62, 72, 77, 79, 79, 80, 81, 88, 100, 101, 118, 123, 134, 319, 324, 348, 387, 394, 435], "q = (0, 1/2, 1/2)": [35, 35, 40, 40, 44, 44, 51, 51, 57, 57, 64, 64, 72, 72, 74, 74, 81, 81, 89, 89, 106, 106, 132, 132, 329, 329, 384, 384, 407, 407], "q = (1/2, 0, 1/2)": [37, 37, 46, 46, 48, 48, 53, 53, 57, 57, 61, 61, 69, 69, 74, 74, 81, 81, 90, 90, 105, 105, 131, 131, 329, 329, 387, 387, 399, 399]}, "dispersion_cm-1": {"(ζ, 0, 0)": {"ζ = 0": [0, 0, 0, 40, 44, 46, 49, 50, 58, 58, 59, 63, 65, 75, 78, 83, 85, 85, 97, 100, 102, 117, 123, 133, 319, 324, 347, 390, 395, 430], "ζ = 1/2*": [21, 23, 41, 43, 44, 46, 49, 49, 52, 56, 57, 64, 68, 77, 78, 80, 81, 82, 89, 100, 101, 117, 123, 134, 319, 324, 348, 389, 392, 435], "ζ = 1": [1, 10, 17, 41, 41, 44, 52, 53, 54, 54, 62, 69, 74, 76, 77, 77, 78, 83, 90, 99, 101, 117, 123, 134, 319, 324, 348, 387, 406, 433]}, "(0, ζ, 0)": {"ζ = 0": [0, 0, 0, 40, 44, 46, 48, 51, 58, 58, 59, 63, 65, 75, 76, 81, 83, 86, 98, 100, 102, 117, 123, 133, 319, 324, 347, 381, 405, 430], "ζ = 1/2*": [0, 8, 29, 31, 44, 45, 45, 53, 55, 57, 61, 64, 68, 76, 77, 80, 81, 88, 92, 99, 101, 117, 123, 134, 319, 324, 348, 384, 405, 432], "ζ = 1": [1, 10, 17, 41, 41, 44, 52, 53, 54, 54, 62, 69, 74, 76, 77, 77, 78, 83, 90, 99, 101, 117, 123, 134, 319, 324, 348, 387, 406, 433]}, "(0, 0, ζ)": {"ζ = 0": [0, 0, 0, 40, 44, 46, 48, 50, 58, 58, 59, 63, 65, 76, 78, 83, 85, 85, 86, 100, 102, 117, 123, 133, 319, 324, 381, 395, 402, 430], "ζ = 1/2*": [28, 34, 36, 41, 44, 50, 52, 54, 56, 60, 63, 65, 67, 70, 75, 77, 80, 82, 89, 89, 105, 106, 132, 132, 328, 329, 385, 385, 402, 412], "ζ = 1": [1, 10, 17, 41, 41, 44, 52, 53, 54, 54, 62, 69, 74, 76, 77, 77, 78, 83, 90, 99, 101, 117, 123, 134, 319, 324, 348, 387, 406, 433]}}, "density_of_states": {"bin_width_cm-1": 25, "percent_of_modes": [3, 20, 25, 18, 10, 6, 0, 0, 0, 0, 0, 0, 3, 4, 1, 8, 2, 2]}, "mean_frequency_cm-1": 130, "mean_frequency_by_element_cm-1": {"Cs": 56, "Be": 363, "Te": 87}, "debye_temperature_of_the_mean_frequency_K": 250, "widest_gap_cm-1": 185, "branch_groups": [{"branches": 24, "range_cm-1": [0, 134], "kinetic_energy_percent": {"Cs": 50, "Te": 49}}, {"branches": 2, "range_cm-1": [319, 330], "kinetic_energy_percent": {"Be": 98}}, {"branches": 4, "range_cm-1": [347, 435], "kinetic_energy_percent": {"Be": 97}}], "zero_point_energy_meV_per_atom": 24.2, "vibrational_free_energy_meV_per_atom": {"50 K": 22, "100 K": 13, "200 K": -19, "298 K": -62, "600 K": -236, "1000 K": -526}, "vibrational_entropy_J_per_K_mol_atoms": {"50 K": 11.2, "100 K": 22.8, "200 K": 37.2, "298 K": 46.4, "600 K": 63.3, "1000 K": 75.9}, "isochoric_heat_capacity_J_per_K_mol_atoms": {"50 K": 14.3, "100 K": 18.9, "200 K": 22.3, "298 K": 23.6, "600 K": 24.6, "1000 K": 24.8}, "isochoric_specific_heat_at_298_K_J_per_g_K": 0.222, "mean_on_site_force_constant_N_per_m": {"Cs": 28, "Be": 72, "Te": 72}, "rms_displacement_along_one_axis_at_298_K_Å": null, "rms_displacement_along_one_axis_at_0_K_Å": null, "rms_displacement_by_axis_at_298_K_Å": null}, "ground_state": {"method": "r²SCAN+rVV10", "program": "dft", "energy_above_hull_meV_per_atom": 0, "magnetic_order": "none"}, "notes_on_the_results": {"notes": ["The mode of 1 cm⁻¹ at the zone-boundary point q = (0, 0, 1) ≡ (0, 1, 0) is within the calculation's noise of zero, and so might be imaginary.", "The optical frequencies at Γ are without the shift of the longitudinal modes, which takes none above the highest.", "The zone's boundary is listed only where a wave doubles the cell. The softest mode there has 51% of its kinetic energy on Te and 48% on Cs, and moves the atoms mostly along c.", "A mode at Γ or on the zone's boundary is too soft, beside the calculation's noise, to be sure of its frequency or that it's real, so the displacements are unsettled and may be far off, and the sums at 50 to 200 K are less sure than the rest.", "The remaining notes are on the crystal's structure and ground state.", "An estimate puts this formula's other structure higher. It rests on a stored DFT result in the DFT code's r²SCAN, shifted by a fit to the scale of the DFT code's r²SCAN+rVV10. Only the shift depends on a structure that a learned potential relaxed."]}, "run_times": {"this_property": ["r²SCAN+rVV10 single point (10 atoms, 4×4×4 k-mesh): 22 s on 4 vCPUs (Intel Xeon).", "r²SCAN+rVV10 single point, 41 runs: from 7 s (10 atoms, 4×4×4 k-mesh) to 60 s (20 atoms, 32 k-points) on 16 vCPUs, summing to 17 min.", "r²SCAN DFPT permittivity and Born charges with their ground state (10 atoms, 48 k-points, further k-points of its own for the field's response): 19 s on 16 vCPUs (Intel Xeon).", "phonopy, phonon spectrum and thermal properties from given force constants (10 atoms): 4 s on 4 vCPUs (AMD EPYC).", "phonopy, phonon density of states from given force constants (10 atoms): 3 s on 4 vCPUs (AMD EPYC).", "phonopy, phonon dispersion from given force constants (10 atoms): 1 s on 4 vCPUs (AMD EPYC).", "Together these used 4.7 vCPU-hours."]}}